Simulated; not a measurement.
{"material": "amorphous Zr₆₁Ti₃₉ oxide", "family": "optical oxide films and glasses", "design": {"base": "Zr", "second": "Ti", "second_percent": 39, "third": null, "third_percent": 0, "fourth": null, "fourth_percent": 0}, "nominal_atomic_percent": {"O": 66.67, "Ti": 13.0, "Zr": 20.33}, "method": "One cell of this glass, which learned potentials quenched from the melt and DFT then relaxed. One cell's values scatter about the glass's. Springs kept the hot anions from pairing. So fast a quench leaves more disorder than a real glass has, and the composition may really crystallise or unmix. VASP then calculated the cells in r²SCAN+rVV10 at one k-point, without spin. A cell counts as relaxed if no force is over 0.15 eV/Å. A learned potential proposes how the ions follow a strain or a field, and directions in which it slides are pinned. That can leave one cell's modulus a fifth too high. The moduli are Voigt's averages, an upper bound. Neighbours are counted within 1.32 times the cation's usual distance to its three nearest anions, and their means are over the cations. The mean bond length averages each kind of bond's median. The formation energy is from the elements' crystals and molecules, whose runs had their own cutoff and k-meshes, with no correction. The electrons' responses are plain r²SCAN's. The spectrum is of independent electrons on a finer mesh, with the empty bands raised by HSE06's shift. Tauc's line is fitted where α is 30,000 to 200,000 per cm, and no gap is given where it ends well below the cells' lowest transitions. The index is at 633 nm, from ε∞ in a finite field, with that spectrum's dispersion.", "check_against_measurements": {"summary": "Against measurements on dense films and bulk glasses of oxides and oxynitrides, this method's mean error, and its root-mean-square error in a change, were: density 1% low and 5% (45 cases); Young's modulus 18% low and 21% (29 cases); index 1% high and 3% (34 cases); dielectric constant κ 3% low and 37% (76 cases); Tauc gap 13% low and 23% (31 cases, and 1 with no value). Over amorphous materials of all sorts, they were 1% high and 2% for 50 bond lengths, and 1% high and 13% for 53 coordination numbers. No formation energy or thermal conductivity was compared.", "properties": {"density": {"bar": "met", "least_change_taken_as_resolved": "12%"}, "Young's modulus": {"bar": "missed, with an error in a change of 21% (23% among films), against a bar of 11% and 64% for predicting no change", "least_change_taken_as_resolved": "26%"}, "refractive index": {"bar": "missed, with an error in a change of 4.1% among films, against a bar of 3.5% and 19% for predicting no change", "least_change_taken_as_resolved": "7%"}, "dielectric constant κ": {"bar": "missed, with an error in a change of 37% (45% among films), against a bar of 15% and 90% for predicting no change", "least_change_taken_as_resolved": "57%"}, "Tauc gap": {"bar": "missed, with an error in a change of 23%, against a bar of 9% and 39% for predicting no change", "least_change_taken_as_resolved": "26%"}, "mean bond length": {"bar": "missed, with an error in a change of 2.7% among films, against a bar of 2% and 22% for predicting no change", "least_change_taken_as_resolved": "4%"}, "mean coordination number": {"bar": "missed, with an error in a change of 13% (15% among films), against a bar of 10% and 69% for predicting no change", "least_change_taken_as_resolved": "17%"}}}, "known_limit": "In the comparison with measurements, five of nine films with much La or Zr had a calculated κ of 1.6 to 1.8 times the measured one, though two of LaLuO₃ had a third too little. So a rise in κ that comes from adding either may not be real.", "atoms_in_the_cell": {"O": 66, "Ti": 13, "Zr": 20}, "density_g_per_cm3": 5.106, "youngs_modulus_gpa": 145.639, "mean_coordination": 6.576, "mean_bond_length_angstrom": 2.079, "formation_energy_ev_per_atom": -3.521, "bulk_modulus_gpa": 145.853, "shear_modulus_gpa": 54.605, "failures": [], "structure_from_the_learned_potential": {"cubic_cell_side_angstrom": 10.466, "positions_angstrom": {"O": [[1.399, 1.316, 6.441], [3.456, 10.281, 6.727], [1.103, 9.414, 7.651], [4.831, 7.181, 3.664], [6.692, 7.933, 9.412], [7.106, 8.819, 6.841], [3.504, 8.532, 1.712], [1.689, 9.489, 4.178], [1.717, 6.128, 7.818], [8.347, 3.062, 6.737], [2.214, 6.248, 3.852], [6.244, 5.285, 8.895], [5.426, 2.999, 9.457], [5.215, 10.168, 0.675], [3.74, 0.437, 2.997], [6.879, 1.097, 9.914], [5.707, 3.826, 6.856], [3.9, 7.733, 8.814], [9.381, 6.469, 0.902], [8.648, 9.826, 10.021], [7.845, 5.839, 6.073], [10.451, 0.735, 3.302], [8.742, 5.4, 3.353], [4.444, 4.655, 3.898], [1.935, 6.331, 1.253], [5.33, 9.866, 8.629], [0.792, 9.399, 1.299], [7.579, 3.958, 0.294], [6.528, 5.487, 2.045], [8.848, 8.904, 1.875], [0.434, 6.966, 5.952], [5.521, 6.73, 6.611], [6.503, 1.516, 7.509], [5.293, 9.37, 5.046], [6.839, 10.178, 3.139], [3.698, 1.775, 0.555], [7.226, 7.569, 4.227], [4.525, 6.521, 0.396], [6.981, 3.819, 4.532], [1.275, 1.837, 9.024], [3.371, 4.455, 9.307], [0.147, 4.086, 6.816], [1.717, 3.924, 2.19], [2.956, 10.208, 9.669], [3.888, 4.245, 1.368], [8.205, 1.495, 2.001], [7.434, 0.907, 5.21], [5.918, 2.799, 2.131], [0.473, 4.6, 4.429], [9.021, 9.583, 4.402], [6.348, 8.223, 1.484], [9.251, 2.801, 9.278], [1.104, 7.749, 9.606], [9.809, 3.836, 1.653], [0.85, 4.627, 10.0], [3.031, 7.789, 5.971], [8.694, 5.209, 8.712], [9.228, 2.716, 3.971], [2.96, 4.127, 6.524], [3.741, 1.818, 8.184], [9.289, 7.781, 8.41], [2.14, 2.309, 4.006], [9.169, 0.512, 7.465], [4.702, 1.945, 4.963], [1.312, 1.623, 1.413], [0.086, 7.51, 3.352]], "Ti": [[6.322, 2.328, 5.776], [1.705, 7.712, 4.813], [0.625, 2.54, 2.98], [10.453, 9.298, 3.028], [1.495, 5.1, 6.222], [4.924, 1.087, 9.632], [7.223, 9.282, 5.021], [8.592, 0.908, 3.74], [0.554, 7.726, 7.739], [5.135, 8.358, 10.191], [9.514, 4.422, 10.182], [2.217, 0.416, 8.081], [4.128, 3.561, 7.848]], "Zr": [[2.128, 3.143, 0.271], [3.67, 6.115, 2.402], [5.594, 4.675, 0.283], [2.662, 10.397, 1.181], [4.182, 2.84, 3.007], [7.791, 3.642, 2.401], [5.944, 5.794, 4.913], [7.557, 10.286, 8.291], [2.783, 0.666, 5.02], [9.034, 4.398, 5.313], [2.591, 6.349, 9.723], [10.271, 2.126, 7.576], [0.424, 5.576, 2.559], [4.651, 8.593, 6.993], [9.895, 8.314, 0.062], [5.022, 9.145, 2.957], [7.857, 7.043, 2.354], [7.434, 6.655, 7.922], [7.333, 10.348, 1.083], [7.296, 3.335, 8.55]]}}, "structure_relaxed_by_dft": {"cubic_cell_side_angstrom": 10.444, "positions_angstrom": {"O": [[1.412, 1.323, 6.443], [3.437, 10.244, 6.735], [1.089, 9.392, 7.613], [4.82, 7.158, 3.682], [6.674, 7.929, 9.372], [7.082, 8.792, 6.837], [3.512, 8.502, 1.726], [1.686, 9.474, 4.159], [1.715, 6.116, 7.788], [8.334, 3.056, 6.727], [2.206, 6.223, 3.85], [6.249, 5.264, 8.87], [5.399, 3.005, 9.441], [5.207, 10.15, 0.679], [3.754, 0.435, 2.994], [6.869, 1.133, 9.888], [5.683, 3.842, 6.816], [3.881, 7.74, 8.808], [9.357, 6.453, 0.888], [8.624, 9.812, 9.996], [7.818, 5.832, 6.048], [10.406, 0.725, 3.288], [8.73, 5.387, 3.347], [4.417, 4.625, 3.872], [1.937, 6.323, 1.255], [5.314, 9.873, 8.615], [0.8, 9.356, 1.311], [7.58, 3.956, 0.293], [6.511, 5.477, 2.054], [8.834, 8.899, 1.878], [0.419, 6.937, 5.921], [5.489, 6.71, 6.61], [6.482, 1.528, 7.5], [5.277, 9.379, 5.045], [6.846, 10.165, 3.136], [3.702, 1.772, 0.587], [7.197, 7.569, 4.224], [4.522, 6.511, 0.39], [6.969, 3.81, 4.524], [1.278, 1.855, 9.011], [3.345, 4.446, 9.264], [0.15, 4.083, 6.799], [1.754, 3.882, 2.183], [2.934, 10.203, 9.661], [3.896, 4.24, 1.336], [8.204, 1.504, 1.98], [7.409, 0.908, 5.203], [5.902, 2.767, 2.147], [0.479, 4.57, 4.408], [9.0, 9.561, 4.416], [6.348, 8.212, 1.479], [9.249, 2.795, 9.268], [1.093, 7.735, 9.57], [9.809, 3.813, 1.665], [0.852, 4.634, 10.003], [3.012, 7.772, 5.966], [8.704, 5.211, 8.692], [9.193, 2.705, 3.961], [2.953, 4.103, 6.498], [3.734, 1.808, 8.171], [9.255, 7.784, 8.38], [2.106, 2.26, 3.993], [9.147, 0.515, 7.443], [4.681, 1.941, 4.959], [1.298, 1.6, 1.387], [0.069, 7.481, 3.347]], "Ti": [[6.306, 2.336, 5.766], [1.698, 7.697, 4.798], [0.606, 2.53, 2.945], [10.434, 9.278, 3.029], [1.496, 5.094, 6.191], [4.912, 1.096, 9.613], [7.211, 9.258, 5.032], [8.556, 0.89, 3.734], [0.541, 7.708, 7.704], [5.133, 8.345, 10.179], [9.486, 4.427, 10.163], [2.204, 0.41, 8.057], [4.118, 3.552, 7.824]], "Zr": [[2.113, 3.115, 0.223], [3.677, 6.097, 2.401], [5.599, 4.685, 0.274], [2.658, 10.359, 1.193], [4.123, 2.82, 2.938], [7.764, 3.613, 2.406], [5.899, 5.747, 4.922], [7.54, 10.266, 8.277], [2.837, 0.669, 5.008], [9.018, 4.393, 5.294], [2.577, 6.34, 9.702], [10.252, 2.136, 7.546], [0.44, 5.559, 2.551], [4.639, 8.569, 6.991], [9.871, 8.301, 0.058], [5.033, 9.114, 2.964], [7.858, 7.021, 2.37], [7.431, 6.638, 7.894], [7.322, 10.347, 1.082], [7.293, 3.296, 8.558]]}}, "run_times": ["melt and quench on the learned potential PET-MAD-S 1.6, 6 runs (99 to 102 atoms): 6,773 to 9,189 s each on 4 vCPUs (AMD EPYC).", "r²SCAN+rVV10 relaxation in VASP, 6 runs (99 to 102 atoms): 371 to 1,358 s each on 16 vCPUs (AMD EPYC, Intel Xeon).", "r²SCAN response to a field in VASP, 4 runs (99 to 102 atoms): 1,044 to 1,435 s each on 16 vCPUs (Intel Xeon).", "r²SCAN+rVV10 force constants in VASP, 4 runs (99 to 102 atoms): 698 to 1,216 s each on 16 vCPUs (AMD EPYC, Intel Xeon).", "r²SCAN+rVV10 elastic constants in VASP, 6 runs (99 to 102 atoms): 829 to 1,401 s each on 16 vCPUs (AMD EPYC, Intel Xeon).", "HSE06 levels in VASP, 4 runs (99 to 102 atoms): 187 to 759 s each on 16 vCPUs (AMD EPYC, Intel Xeon).", "r²SCAN optical spectrum in VASP, 4 runs (99 to 102 atoms): 704 to 1,151 s each on 16 vCPUs (AMD EPYC, Intel Xeon)."]}